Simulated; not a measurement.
{"material": "amorphous SiO₂/largely crystalline HfO₂ with an oxide layer of 75% Sc and 25% Gd", "family": "dipole layers between amorphous silica and largely crystalline hafnia", "design": {"dopant": "Sc", "codopant": "Gd", "share": 25}, "added_cations_1e14_per_cm2": {"Gd": 1.81, "Sc": 5.44}, "method": "Learned potentials made this structure. NEP89 quenched the two films, and PET-MAD relaxed them, and then, with every mass set to 25 u, melted the middle of the stack at 5000 K, held it at 3200 K for 4.5 ps, cooled it to 1400 K in 9 ps and then to 100 K, and relaxed it. r²SCAN in VASP at 420 eV (PAW, Γ point, dipole correction) then relaxed it for up to 12 steps, towards 0.12 eV/Å. Atoms tagged 0 stayed where the potentials put them, and those tagged 2 moved as one body. A threshold shift is the vacuum step of a blank, which is the same stack with a layer of HfO₂, less this stack's. The learned potential is poor for open 4f shells, so it melted Y in place of Gd, and only the DFT relaxation tells the two apart. There Gd is trivalent, with its 4f electrons held in the core, so their levels are left out of the gap. Our DFT code has no PAW file of Eu, Gd or Yb with 4f in the core, so VASP calculated these cells. The undoped ones are our DFT code's.", "check_against_measurements": "This method missed its check: for six elements, differences between mean shifts were 0.32 V off, where 0.25 was allowed and predicting no change gives 0.44. That supports a large change's direction, and not its size. The other quantities are unchecked. Measured with Gd alone, in other stacks: about −0.35 V from a cap of unknown dose, though +0.11 V without the gate's silicon overlayer (Caraveo-Frescas et al., Applied Physics Letters, 2012). Measured with Sc alone, in other stacks: −0.05 V for a whole film of its oxide, with fixed charge taken out (Adachi et al., ECS Transactions 11(4), 157, 2007).", "limits": "There is no silicon channel, gate metal or fixed charge, and the layer was put at the interface by hand. The potentials have no explicit long-range electrostatics. PET-MAD's energies favour large dipoles more than r²SCAN's do, so it probably exaggerates differences between layers. The slab's free faces can set its gap. The melt's height is fixed by an assumed volume for each oxide, which the added thickness mostly repeats.", "note": "This is one small glass. Its step scatters from glass to glass by 0.6 to 1.2 V, depending on the layer, so only the mean of many is a prediction. A state's shares are of its weight inside VASP's PAW spheres, and another division would give other shares.", "zero_of_the_shifts": "The blank only adds HfO₂ to HfO₂, which should shift nothing, yet its vacuum step lies 0.26 ± 0.05 V from that of the stack with no layer, for an unknown cause. So the zero of these shifts is unsure by about that much, and those from the blank were mostly more negative than the measured ones.", "threshold_shift_of_all_cells_V": {"mean": -0.302, "standard_error": 0.073, "cells": 128, "mean_from_the_stack_with_no_layer": -0.037}, "r2SCAN": {"vacuum_step_hafnia_less_silica_eV": -1.779, "slab_gap_eV": 3.821, "highest_filled_state_shares": {"Si": 0.0, "O": 0.94, "Hf": 0.0, "Sc": 0.01, "Gd": 0.04}, "lowest_empty_state_shares": {"Si": 0.0, "O": 0.13, "Hf": 0.86, "Sc": 0.01, "Gd": 0.0}, "threshold_shift_V": 1.158, "largest_force_left_eV_per_angstrom": 0.148, "dopants": {"Gd": {"effective_coordination_number": 5.84, "oxygen_bond_angstrom": 2.33, "share_of_its_oxygens_on_Si": 0.67, "share_of_its_oxygens_on_Hf": 0.42}, "Sc": {"effective_coordination_number": 4.85, "oxygen_bond_angstrom": 2.075, "share_of_its_oxygens_on_Si": 0.5, "share_of_its_oxygens_on_Hf": 0.5}}, "Si_O_Si_bridges": 39, "oxygens_on_one_Si": 18, "O_O_bonds": 0}, "structure_from_the_learned_potentials": {"cell_angstrom": [10.5, 10.5, 29.0], "elements": "Si O O Si Si O O O O Si O O O Si O Si O Si O O O O Si O Si Si Si Si O O Si O O O Si Si Si Si O O O O Si O O O Si O O O O O O O O Si O O O O O O O O O Si O Si O Si O Si O O O Hf O O Hf O Hf Hf Hf O O Hf Hf O Hf O O O Hf O Hf O O O O O Hf Hf O O Hf O Hf O O O O O O Hf Hf O O Hf O O O O O Hf O Hf O O O Hf O Hf O O O Hf Hf O O Hf O O O O Sc Sc O O O Gd O Sc O Sc O O O O Sc O Gd O Sc O", "tags": "01111010111010101101110001110011001101001000010100111111110111100010000121221121212121122221121111212221221111211112212212112222221221121211212111111111111111111111", "positions_angstrom": [[6.169, 8.598, 8.522], [10.207, 7.841, 10.228], [9.787, 3.106, 9.848], [8.584, 0.781, 11.492], [9.433, 5.448, 13.364], [3.147, 6.063, 6.762], [9.172, 4.377, 12.152], [7.966, 6.501, 6.019], [5.489, 8.257, 9.956], [6.806, 9.647, 13.102], [9.007, 6.98, 13.174], [3.481, 0.656, 8.182], [4.717, 3.838, 10.906], [1.668, 5.991, 7.453], [6.154, 8.237, 12.642], [1.436, 3.488, 6.153], [2.39, 7.189, 14.226], [3.744, 3.227, 16.455], [7.749, 8.847, 8.713], [0.596, 5.412, 13.501], [5.033, 1.255, 10.186], [1.76, 7.108, 11.661], [9.06, 3.06, 6.499], [9.16, 4.525, 7.143], [2.323, 1.757, 8.37], [10.357, 3.849, 11.17], [4.65, 4.913, 12.116], [0.938, 6.73, 10.303], [2.502, 4.258, 5.14], [5.231, 5.897, 5.362], [8.71, 7.729, 9.523], [0.246, 2.221, 14.598], [0.892, 1.212, 8.891], [1.892, 6.64, 8.932], [6.203, 7.475, 11.19], [0.585, 1.602, 13.127], [6.396, 6.218, 6.506], [1.948, 6.202, 13.034], [6.425, 4.864, 7.444], [9.197, 1.808, 7.532], [9.602, 6.512, 16.719], [5.918, 7.503, 7.362], [6.14, 3.351, 6.866], [2.119, 2.193, 6.817], [5.834, 2.175, 7.936], [2.843, 2.621, 9.678], [3.899, 4.96, 5.79], [4.693, 4.493, 16.051], [10.445, 3.09, 5.559], [4.702, 3.563, 6.117], [10.285, 8.524, 15.378], [1.749, 0.456, 13.434], [0.558, 5.171, 10.56], [0.826, 2.811, 12.024], [5.267, 6.221, 11.469], [4.007, 2.378, 10.81], [8.474, 5.032, 14.654], [9.052, 0.66, 9.942], [7.493, 2.953, 5.984], [3.179, 5.155, 12.746], [7.69, 7.099, 10.635], [7.772, 9.922, 11.834], [3.933, 1.961, 12.374], [9.209, 6.753, 8.35], [0.376, 6.528, 6.532], [5.028, 0.92, 8.601], [9.841, 0.764, 12.521], [9.854, 1.72, 9.015], [5.696, 10.062, 8.101], [9.309, 6.097, 6.902], [1.32, 4.409, 7.513], [0.211, 7.7, 16.693], [7.354, 10.198, 22.042], [3.553, 0.52, 18.703], [2.101, 2.463, 23.808], [5.605, 3.834, 22.332], [7.416, 8.925, 18.255], [9.142, 8.861, 20.226], [3.856, 6.418, 23.435], [2.238, 6.238, 20.135], [2.104, 3.833, 22.335], [9.07, 10.176, 18.583], [9.104, 9.084, 22.335], [9.062, 6.332, 19.879], [5.607, 5.272, 23.858], [7.341, 2.338, 19.649], [0.15, 2.338, 19.727], [7.353, 7.672, 21.851], [0.356, 6.419, 23.435], [0.352, 7.671, 21.85], [9.104, 7.714, 23.808], [0.69, 0.693, 18.65], [7.334, 0.752, 15.891], [5.606, 0.023, 23.858], [4.034, 2.153, 19.781], [5.665, 4.316, 13.25], [9.086, 3.67, 20.161], [7.288, 6.147, 18.066], [2.102, 7.713, 23.81], [0.512, 5.662, 18.509], [2.104, 9.083, 22.336], [7.356, 6.419, 23.434], [3.849, 7.671, 21.852], [5.599, 3.574, 20.186], [0.355, 1.17, 23.433], [0.354, 10.197, 22.044], [0.516, 1.8, 16.486], [7.348, 0.926, 18.076], [2.04, 8.794, 19.979], [1.856, 7.803, 16.756], [0.351, 2.421, 21.848], [4.284, 3.144, 18.054], [3.916, 2.016, 15.441], [9.018, 5.031, 18.287], [7.333, 7.462, 19.694], [9.104, 0.022, 23.858], [3.848, 2.421, 21.849], [5.594, 10.096, 18.446], [0.356, 4.948, 22.045], [2.105, 0.022, 23.859], [7.372, 3.665, 18.126], [5.602, 2.464, 23.804], [2.102, 3.223, 19.997], [3.923, 7.341, 19.703], [2.107, 5.271, 23.86], [3.855, 1.17, 23.433], [9.102, 2.464, 23.804], [3.855, 4.947, 22.045], [5.602, 7.714, 23.806], [9.105, 3.835, 22.332], [6.106, 6.647, 15.318], [7.355, 1.17, 23.431], [3.854, 10.197, 22.045], [9.32, 0.594, 16.609], [5.627, 6.286, 19.971], [5.604, 9.085, 22.334], [2.163, 9.686, 18.063], [7.35, 2.423, 21.848], [5.714, 1.047, 19.938], [0.44, 7.262, 19.831], [9.106, 5.273, 23.858], [4.052, 8.607, 17.983], [7.356, 4.95, 22.042], [5.719, 0.323, 13.358], [6.137, 2.31, 12.956], [6.476, 4.656, 15.037], [6.899, 2.415, 14.9], [7.614, 2.02, 11.795], [1.636, 0.115, 16.309], [4.056, 7.352, 15.866], [0.035, 8.588, 18.115], [3.771, 0.654, 14.067], [3.851, 5.957, 18.098], [5.669, 4.895, 18.456], [3.583, 9.327, 14.878], [5.682, 10.408, 16.479], [2.141, 3.435, 16.792], [5.57, 8.809, 20.161], [1.629, 9.179, 14.646], [7.601, 9.61, 14.544], [8.188, 7.422, 15.075], [10.219, 3.137, 17.899], [2.246, 4.798, 18.554], [9.014, 1.111, 19.989]]}, "structure_after_r2SCAN": {"cell_angstrom": [10.5, 10.5, 29.0], "elements": "Si O O Si Si O O O O Si O O O Si O Si O Si O O O O Si O Si Si Si Si O O Si O O O Si Si Si Si O O O O Si O O O Si O O O O O O O O Si O O O O O O O O O Si O Si O Si O Si O O O Hf O O Hf O Hf Hf Hf O O Hf Hf O Hf O O O Hf O Hf O O O O O Hf Hf O O Hf O Hf O O O O O O Hf Hf O O Hf O O O O O Hf O Hf O O O Hf O Hf O O O Hf Hf O O Hf O O O O Sc Sc O O O Gd O Sc O Sc O O O O Sc O Gd O Sc O", "tags": "01111010111010101101110001110011001101001000010100111111110111100010000121221121212121122221121111212221221111211112212212112222221221121211212111111111111111111111", "positions_angstrom": [[6.169, 8.598, 8.522], [10.199, 7.909, 10.196], [9.735, 3.122, 9.8], [8.617, 0.783, 11.42], [9.468, 5.449, 13.335], [3.147, 6.063, 6.762], [9.186, 4.348, 12.158], [7.966, 6.501, 6.019], [5.483, 8.325, 9.961], [6.78, 9.749, 13.006], [9.06, 6.973, 13.048], [3.481, 0.656, 8.182], [4.788, 3.886, 10.814], [1.668, 5.991, 7.453], [6.178, 8.293, 12.628], [1.436, 3.488, 6.153], [2.41, 7.234, 14.126], [3.652, 3.532, 16.218], [7.749, 8.847, 8.713], [0.626, 5.412, 13.479], [5.014, 1.284, 10.184], [1.727, 7.137, 11.627], [9.06, 3.06, 6.499], [9.16, 4.525, 7.143], [2.323, 1.757, 8.37], [10.327, 3.884, 11.097], [4.642, 4.968, 12.024], [0.908, 6.778, 10.267], [2.502, 4.258, 5.14], [5.231, 5.897, 5.362], [8.705, 7.74, 9.51], [0.293, 2.358, 14.4], [0.892, 1.212, 8.891], [1.892, 6.64, 8.932], [6.198, 7.521, 11.174], [0.629, 1.668, 12.969], [6.396, 6.218, 6.506], [1.954, 6.211, 12.971], [6.425, 4.864, 7.444], [9.197, 1.808, 7.532], [9.642, 6.767, 16.555], [5.918, 7.503, 7.362], [6.14, 3.351, 6.866], [2.119, 2.193, 6.817], [5.834, 2.175, 7.936], [2.855, 2.69, 9.617], [3.899, 4.96, 5.79], [4.496, 4.828, 15.718], [10.445, 3.09, 5.559], [4.702, 3.563, 6.117], [10.335, 8.739, 15.144], [1.818, 0.559, 13.248], [0.462, 5.238, 10.504], [0.868, 2.848, 11.852], [5.197, 6.319, 11.427], [4.008, 2.454, 10.749], [8.506, 5.104, 14.637], [9.08, 0.612, 9.886], [7.493, 2.953, 5.984], [3.153, 5.148, 12.625], [7.669, 7.099, 10.61], [7.783, 9.942, 11.758], [3.921, 2.115, 12.324], [9.209, 6.753, 8.35], [0.376, 6.528, 6.532], [5.028, 0.92, 8.601], [9.875, 0.789, 12.442], [9.854, 1.72, 9.015], [5.696, 10.062, 8.101], [9.309, 6.097, 6.902], [1.32, 4.409, 7.513], [0.229, 7.973, 16.498], [7.339, 10.518, 21.759], [3.526, 0.858, 18.458], [2.086, 2.783, 23.525], [5.59, 4.154, 22.05], [7.402, 9.249, 17.982], [9.101, 9.187, 19.971], [3.841, 6.738, 23.152], [2.252, 6.564, 19.868], [2.089, 4.153, 22.052], [9.052, 10.485, 18.346], [9.089, 9.404, 22.052], [9.057, 6.669, 19.628], [5.592, 5.592, 23.576], [7.328, 2.648, 19.372], [0.13, 2.655, 19.448], [7.338, 7.992, 21.568], [0.341, 6.739, 23.152], [0.336, 7.991, 21.568], [9.089, 8.034, 23.525], [0.695, 1.0, 18.408], [7.339, 0.943, 15.699], [5.591, 0.343, 23.575], [4.015, 2.485, 19.508], [5.702, 4.428, 13.134], [9.057, 3.993, 19.897], [7.301, 6.472, 17.851], [2.086, 8.033, 23.527], [0.484, 5.866, 18.369], [2.088, 9.403, 22.054], [7.341, 6.739, 23.151], [3.834, 7.991, 21.569], [5.589, 3.898, 19.927], [0.339, 1.49, 23.15], [0.339, 10.517, 21.762], [0.521, 2.018, 16.288], [7.334, 1.228, 17.833], [2.03, 9.101, 19.744], [1.861, 8.03, 16.642], [0.335, 2.741, 21.566], [4.238, 3.524, 17.809], [3.88, 2.271, 15.299], [9.011, 5.317, 18.06], [7.345, 7.798, 19.432], [9.089, 0.342, 23.576], [3.833, 2.741, 21.566], [5.555, 10.422, 18.203], [0.341, 5.268, 21.762], [2.09, 0.342, 23.576], [7.335, 3.976, 17.845], [5.587, 2.784, 23.521], [2.087, 3.533, 19.747], [3.923, 7.685, 19.455], [2.092, 5.591, 23.577], [3.84, 1.49, 23.15], [9.086, 2.784, 23.521], [3.84, 5.268, 21.762], [5.587, 8.034, 23.524], [9.09, 4.155, 22.05], [6.163, 6.748, 15.199], [7.34, 1.491, 23.148], [3.839, 10.517, 21.762], [9.328, 0.825, 16.401], [5.629, 6.642, 19.751], [5.589, 9.405, 22.051], [2.172, 9.979, 17.823], [7.335, 2.743, 21.565], [5.693, 1.394, 19.654], [0.438, 7.543, 19.584], [9.09, 5.593, 23.576], [4.046, 8.939, 17.773], [7.34, 5.27, 21.76], [5.72, 0.45, 13.188], [6.167, 2.442, 12.756], [6.476, 4.768, 14.94], [6.907, 2.57, 14.716], [7.678, 2.05, 11.67], [1.66, 0.347, 16.075], [4.074, 7.408, 15.692], [0.009, 8.891, 17.892], [3.814, 0.808, 14.009], [3.884, 6.299, 17.868], [5.676, 5.244, 18.266], [3.604, 9.44, 14.698], [5.614, 10.741, 16.249], [2.054, 3.681, 16.593], [5.567, 9.153, 19.906], [1.679, 9.291, 14.39], [7.579, 9.765, 14.441], [8.202, 7.568, 14.905], [10.143, 3.392, 17.643], [2.263, 5.108, 18.325], [9.002, 1.446, 19.717]]}, "run_times": ["melt and quench of 2 cells with the learned potential PET-MAD, 64 runs (164 atoms): 2,049 to 6,253 s each on 4 vCPUs (AMD EPYC, Intel Xeon).", "r²SCAN relaxation in VASP, 128 runs (164 atoms): 1,185 to 4,456 s each on 16 vCPUs (AMD EPYC, Intel Xeon).", "HSE06 single point in VASP, 4 runs (164 atoms): 1,251 to 1,996 s each on 16 vCPUs (AMD EPYC, Intel Xeon)."]}